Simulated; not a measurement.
{"material": "amorphous B₀.₇Hf₀.₃O₁N₀.₄₃ on monolayer MoS₂", "family": "amorphous insulators on monolayer channels", "design": {"channel": "MoS2", "host": "B", "guest": "Hf", "share": 0.3, "nitrogen": 0.3}, "what": "one cell of amorphous B₀.₇Hf₀.₃O₁N₀.₄₃", "formula": "Hf15B35N21O51", "method": "Quenched from the melt with the learned potential PET-MAD, which also gave the vibrations, and relaxed with its cell in r²SCAN (our DFT code). The gap with vibrations is from one snapshot, so its difference from the gap at rest is noisy. A gap is at Γ. It passes over one filled level for every 20 anions, and up to as many empty ones that are spread over fewer than ten atoms. The optical permittivity is from r²SCAN in VASP.", "check_against_measurements": {"summary": "This method failed its check, against 20 barriers for holes by photoemission on MoS₂ and WS₂ of one or more layers. A change of insulator was 1.31 eV off (root mean square), where 0.5 was allowed and predicting no change gives 1.28. The values were 1.0 eV off, and the worst, one each of TiO₂ and ZnO, 2.5 eV. Three changes of channel on silica were 0.95 eV off, against 0.57. Six conduction edges by internal photoemission were from 0.4 eV too low to 1.4 eV too high. These figures are from before hydrogen was tethered to the anions in the melt. The channel's gap, which the barrier for electrons subtracts, is unchecked, as are the density, the permittivity and the bonds.", "properties": {}}, "caveats": ["By our own rule, a cell is partly crystallised if its cations' strongest Bragg peak is over half a perfect crystal's. Glassy ones have 0.15 to 0.4 of it, and some lie between.", "The hybrid's gaps of these glasses can miss those of real films by about 2 eV either way. Silica's is 9.9 eV against a measured 8.9 (Afanas'ev and Stesmans, 2000)."], "quench_ps": 14.4, "partly_crystallised": false, "density_g_cm3": 4.382, "optical_permittivity_zz": 3.015, "gap_ev": {"r2scan": 4.06, "hse06": 5.042, "dielectric_dependent_pbe0": 6.515, "dielectric_dependent_pbe0_with_vibrations": 6.095}, "cations": {"B": {"anions_around": 3.0, "median_bond_angstrom": 1.397}, "Hf": {"anions_around": 5.733, "median_bond_angstrom": 2.11}}, "largest_force_left_ev_angstrom": 0.025, "structure_from_learned_potential": {"lattice_angstrom": [[11.613, 0.0, 0.0], [0.0, 11.613, 0.0], [0.0, 0.0, 11.613]], "sites_fractional": [["B", 0.8806, 0.3011, 0.8756], ["O", 0.6785, 0.7307, 0.0511], ["O", 0.7938, 0.3965, 0.1866], ["O", 0.2426, 0.8966, 0.5578], ["B", 0.4189, 0.3257, 0.9413], ["B", 0.3086, 0.971, 0.6227], ["O", 0.4745, 0.6936, 0.1974], ["Hf", 0.9715, 0.7981, 0.8543], ["B", 0.6767, 0.403, 0.1708], ["B", 0.4514, 0.423, 0.409], ["Hf", 0.4643, 0.8641, 0.2589], ["O", 0.8024, 0.6335, 0.2966], ["N", 0.007, 0.936, 0.0245], ["O", 0.1826, 0.1326, 0.0416], ["O", 0.1421, 0.5567, 0.7091], ["B", 0.8846, 0.465, 0.155], ["B", 0.2195, 0.781, 0.2587], ["N", 0.8202, 0.0275, 0.0901], ["B", 0.1645, 0.3544, 0.2697], ["B", 0.1436, 0.5003, 0.6076], ["N", 0.4359, 0.3663, 0.0652], ["Hf", 0.2832, 0.2584, 0.1021], ["N", 0.2663, 0.0801, 0.6708], ["N", 0.3056, 0.284, 0.9219], ["N", 0.7962, 0.243, 0.8056], ["O", 0.5258, 0.9516, 0.1112], ["O", 0.5135, 0.3159, 0.8721], ["Hf", 0.6607, 0.671, 0.2068], ["O", 0.1709, 0.1181, 0.484], ["N", 0.716, 0.9783, 0.4436], ["Hf", 0.1406, 0.8322, 0.0643], ["O", 0.7002, 0.628, 0.6669], ["O", 0.2755, 0.5727, 0.0493], ["B", 0.9778, 0.4588, 0.9393], ["O", 0.9105, 0.6273, 0.5732], ["O", 0.5811, 0.6749, 0.8213], ["O", 0.9584, 0.5197, 0.2415], ["O", 0.2511, 0.4723, 0.5633], ["O", 0.179, 0.2374, 0.2647], ["B", 0.3066, 0.7799, 0.8865], ["Hf", 0.6253, 0.1983, 0.831], ["O", 0.0966, 0.7435, 0.7599], ["N", 0.7722, 0.1043, 0.2751], ["Hf", 0.092, 0.5571, 0.0925], ["B", 0.86, 0.085, 0.1926], ["B", 0.8062, 0.0517, 0.3829], ["Hf", 0.2521, 0.1317, 0.8469], ["B", 0.1678, 0.6511, 0.7739], ["B", 0.6521, 0.1568, 0.605], ["Hf", 0.436, 0.5295, 0.1531], ["N", 0.7576, 0.1104, 0.6413], ["O", 0.3652, 0.0417, 0.9184], ["O", 0.3875, 0.3486, 0.4772], ["O", 0.7476, 0.8271, 0.6397], ["B", 0.2715, 0.8481, 0.4537], ["O", 0.9538, 0.1449, 0.6994], ["N", 0.129, 0.7066, 0.2108], ["B", 0.883, 0.9335, 0.0429], ["B", 0.5035, 0.2845, 0.1289], ["O", 0.9499, 0.951, 0.7557], ["O", 0.3778, 0.8626, 0.4058], ["O", 0.284, 0.8497, 0.1871], ["O", 0.6202, 0.2897, 0.1593], ["B", 0.0933, 0.7179, 0.3369], ["B", 0.9543, 0.7114, 0.5019], ["O", 0.9315, 0.2456, 0.9664], ["B", 0.7189, 0.8133, 0.9805], ["B", 0.8353, 0.172, 0.7135], ["N", 0.9154, 0.047, 0.4355], ["O", 0.0515, 0.7061, 0.9927], ["O", 0.4415, 0.5922, 0.9462], ["O", 0.2388, 0.2737, 0.5975], ["Hf", 0.629, 0.0889, 0.1629], ["O", 0.6112, 0.1156, 0.9799], ["Hf", 0.8512, 0.9514, 0.5794], ["O", 0.9764, 0.1198, 0.2041], ["B", 0.2921, 0.3646, 0.5438], ["B", 0.2256, 0.156, 0.5809], ["N", 0.192, 0.7853, 0.3785], ["Hf", 0.0151, 0.1147, 0.0276], ["Hf", 0.0441, 0.1484, 0.3789], ["O", 0.8247, 0.4435, 0.5636], ["O", 0.5614, 0.4493, 0.4451], ["B", 0.0541, 0.3913, 0.4461], ["O", 0.956, 0.8214, 0.5341], ["B", 0.6094, 0.5989, 0.7378], ["B", 0.5062, 0.0264, 0.6515], ["O", 0.5417, 0.0562, 0.7631], ["B", 0.3204, 0.6003, 0.9445], ["N", 0.5582, 0.0152, 0.3308], ["B", 0.9135, 0.6097, 0.31], ["O", 0.137, 0.4183, 0.3636], ["N", 0.2662, 0.6622, 0.8514], ["N", 0.9294, 0.4896, 0.0484], ["O", 0.1863, 0.4061, 0.1633], ["B", 0.599, 0.0371, 0.448], ["O", 0.2261, 0.859, 0.9222], ["O", 0.8415, 0.7191, 0.787], ["B", 0.9964, 0.0592, 0.7682], ["O", 0.8386, 0.8349, 0.9924], ["O", 0.0915, 0.4823, 0.9328], ["O", 0.6211, 0.2692, 0.6368], ["N", 0.4278, 0.7974, 0.9005], ["Hf", 0.6552, 0.4327, 0.5855], ["N", 0.6309, 0.8116, 0.3086], ["O", 0.6625, 0.8794, 0.9071], ["N", 0.6096, 0.5026, 0.1684], ["B", 0.4874, 0.6894, 0.8884], ["O", 0.9875, 0.2974, 0.4263], ["O", 0.4066, 0.4594, 0.3058], ["B", 0.6491, 0.9183, 0.3532], ["O", 0.4232, 0.9438, 0.6388], ["O", 0.5602, 0.4971, 0.7113], ["O", 0.0767, 0.086, 0.8508], ["B", 0.7672, 0.7279, 0.6951], ["O", 0.9135, 0.4105, 0.8512], ["Hf", 0.5106, 0.9568, 0.9344], ["B", 0.9222, 0.5086, 0.5654], ["N", 0.04, 0.4641, 0.5465], ["O", 0.448, 0.1849, 0.159], ["N", 0.559, 0.085, 0.5547], ["N", 0.9915, 0.6742, 0.385]]}, "structure_after_r2scan": {"lattice_angstrom": [[11.809, -0.048, -0.206], [-0.048, 11.943, 0.187], [-0.206, 0.187, 11.2]], "sites_fractional": [["B", 0.8917, 0.2946, 0.8731], ["O", 0.6948, 0.7422, 0.0648], ["O", 0.7887, 0.4123, 0.1781], ["O", 0.2438, 0.9024, 0.5598], ["B", 0.4195, 0.3246, 0.9452], ["B", 0.311, 0.9777, 0.6217], ["O", 0.4723, 0.6925, 0.2], ["Hf", 0.9764, 0.7976, 0.8445], ["B", 0.6724, 0.4165, 0.1721], ["B", 0.4457, 0.4239, 0.4221], ["Hf", 0.4587, 0.853, 0.2657], ["O", 0.7989, 0.6305, 0.3072], ["N", 0.0271, 0.9242, 0.0172], ["O", 0.1931, 0.1311, 0.0491], ["O", 0.1335, 0.5737, 0.6961], ["B", 0.8818, 0.474, 0.1461], ["B", 0.2225, 0.7702, 0.2656], ["N", 0.855, 0.0285, 0.0586], ["B", 0.1565, 0.3539, 0.2696], ["B", 0.1365, 0.5028, 0.6055], ["N", 0.4308, 0.3722, 0.0694], ["Hf", 0.2794, 0.2641, 0.1056], ["N", 0.2723, 0.0826, 0.6696], ["N", 0.3091, 0.2802, 0.9216], ["N", 0.7983, 0.2354, 0.8162], ["O", 0.5137, 0.9478, 0.1127], ["O", 0.5157, 0.3065, 0.8838], ["Hf", 0.6584, 0.6754, 0.2178], ["O", 0.1554, 0.1199, 0.4869], ["N", 0.7109, 0.9808, 0.443], ["Hf", 0.1529, 0.8202, 0.0571], ["O", 0.6998, 0.6282, 0.6665], ["O", 0.2746, 0.574, 0.0427], ["B", 0.9817, 0.4535, 0.9285], ["O", 0.9096, 0.6253, 0.5708], ["O", 0.5882, 0.6724, 0.8263], ["O", 0.952, 0.5349, 0.233], ["O", 0.2419, 0.4677, 0.5732], ["O", 0.1658, 0.2404, 0.2658], ["B", 0.3147, 0.7803, 0.8754], ["Hf", 0.6276, 0.1988, 0.8384], ["O", 0.0991, 0.7544, 0.7477], ["N", 0.7617, 0.0814, 0.2475], ["Hf", 0.0936, 0.5545, 0.0871], ["B", 0.857, 0.0796, 0.1708], ["B", 0.797, 0.046, 0.3688], ["Hf", 0.257, 0.1298, 0.8507], ["B", 0.167, 0.6626, 0.7617], ["B", 0.658, 0.1556, 0.608], ["Hf", 0.4343, 0.5338, 0.155], ["N", 0.7606, 0.1067, 0.6455], ["O", 0.3707, 0.0386, 0.9205], ["O", 0.3805, 0.3538, 0.4929], ["O", 0.7392, 0.8252, 0.6327], ["B", 0.2721, 0.8426, 0.4619], ["O", 0.9531, 0.1519, 0.7089], ["N", 0.1362, 0.6964, 0.2142], ["B", 0.9053, 0.9286, 0.0287], ["B", 0.5027, 0.2984, 0.1405], ["O", 0.9523, 0.9553, 0.7485], ["O", 0.3779, 0.8472, 0.417], ["O", 0.2853, 0.8402, 0.1921], ["O", 0.6166, 0.3062, 0.1708], ["B", 0.0953, 0.7134, 0.3397], ["B", 0.9488, 0.7125, 0.4998], ["O", 0.9595, 0.243, 0.9596], ["B", 0.7309, 0.8201, 0.9842], ["B", 0.8355, 0.1682, 0.7215], ["N", 0.9035, 0.0492, 0.4292], ["O", 0.0573, 0.7012, 0.9832], ["O", 0.4399, 0.5963, 0.9433], ["O", 0.227, 0.272, 0.5986], ["Hf", 0.5942, 0.0893, 0.1697], ["O", 0.6113, 0.1095, 0.9911], ["Hf", 0.8465, 0.9473, 0.5777], ["O", 0.9669, 0.1258, 0.2029], ["B", 0.2824, 0.3642, 0.5528], ["B", 0.2188, 0.1569, 0.5815], ["N", 0.1929, 0.777, 0.3882], ["Hf", 0.0246, 0.1054, 0.0274], ["Hf", 0.0278, 0.1562, 0.3783], ["O", 0.8224, 0.4469, 0.5627], ["O", 0.5551, 0.4485, 0.4614], ["B", 0.0433, 0.3902, 0.446], ["O", 0.9439, 0.8194, 0.532], ["B", 0.6205, 0.595, 0.7481], ["B", 0.5057, 0.0363, 0.6507], ["O", 0.5423, 0.0624, 0.7669], ["B", 0.3204, 0.6033, 0.9359], ["N", 0.5455, 0.0043, 0.3365], ["B", 0.9109, 0.6155, 0.3081], ["O", 0.1274, 0.4149, 0.364], ["N", 0.269, 0.6683, 0.8389], ["N", 0.936, 0.4834, 0.0397], ["O", 0.1853, 0.4073, 0.162], ["B", 0.5964, 0.0353, 0.4499], ["O", 0.2392, 0.8555, 0.9151], ["O", 0.8454, 0.7194, 0.7805], ["B", 0.0004, 0.0602, 0.7653], ["O", 0.8507, 0.8338, 0.9842], ["O", 0.0928, 0.4813, 0.9235], ["O", 0.6278, 0.2649, 0.6424], ["N", 0.4353, 0.795, 0.889], ["Hf", 0.6609, 0.4289, 0.5986], ["N", 0.6245, 0.8076, 0.3227], ["O", 0.6664, 0.8847, 0.9121], ["N", 0.6054, 0.5127, 0.1713], ["B", 0.4919, 0.6891, 0.8846], ["O", 0.974, 0.3014, 0.4238], ["O", 0.4043, 0.4598, 0.3118], ["B", 0.6403, 0.9141, 0.3597], ["O", 0.4252, 0.9546, 0.6364], ["O", 0.5824, 0.4884, 0.7357], ["O", 0.087, 0.0776, 0.8472], ["B", 0.7643, 0.7278, 0.6899], ["O", 0.9163, 0.4026, 0.8398], ["Hf", 0.5122, 0.9514, 0.928], ["B", 0.9195, 0.5101, 0.5635], ["N", 0.0329, 0.464, 0.5449], ["O", 0.4496, 0.1979, 0.1745], ["N", 0.5635, 0.0905, 0.5535], ["N", 0.9893, 0.6806, 0.3814]]}, "run_times": ["r²SCAN and HSE06 on the channel in our DFT code, 2 runs (3 to 12 atoms): 8 to 30 s each on 16 vCPUs (AMD EPYC, Intel Xeon).", "melt, quench and vibrations of the glass with PET-MAD, 6 runs (122 atoms): 2,668 to 2,915 s each on 4 vCPUs (AMD EPYC).", "r²SCAN relaxation of the glass in our DFT code, 6 runs (122 atoms): 206 to 900 s each on 16 vCPUs (AMD EPYC).", "levels of the glass in our DFT code, once with HSE06 and twice with dielectric-dependent PBE0, 6 runs (122 atoms): 377 to 585 s each on 16 vCPUs (AMD EPYC, Intel Xeon).", "melt and quench of the film with PET-MAD, 16 runs (148 atoms): 1,436 to 3,678 s each on 4 vCPUs (AMD EPYC, Intel Xeon).", "relaxation of the sheet on the film with PET-MAD and D3, 16 runs (184 atoms): 449 to 815 s each on 4 vCPUs (AMD EPYC).", "r²SCAN+rVV10 relaxation of the stack in our DFT code, 16 runs (184 atoms): 86 to 371 s each on 16 vCPUs (AMD EPYC, Intel Xeon)."]}